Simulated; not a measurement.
{"formula": "C8H4N2", "space_group": "P2_1/c", "property": "relaxed structure and formation energy", "method": {"name": "r²SCAN+rVV10", "program": "dft", "known_error": "On molecular and organic crystals with hydrogen in our tests, none with a Hubbard U, it put 14 formation energies 0.1 eV per atom below their measured enthalpies, and made volumes 5% too small, on average. Its competing phases and elements may have used any of our builds. Put on one zero, their energies agreed within 0.13 meV per atom in nine of ten, but about one magnetic run in fifty ended in another state."}, "notes": ["The hull is built from a list of measured and predicted phases of these elements, in the same method. Most of those were relaxed by a learned potential and then loosely by DFT, which in a few left the potential's cell as it was.", "The formation energy leaves out zero-point energy, which matters with so much hydrogen.", "The cohesive energy is relative to free atoms, and not to free molecules.", "An organic compound can lie far above the hull and still keep, since its bonds change only over high barriers.", "A label such as C1 counts that element's sites, in the structure's order.", "The formation energy is relative to graphite, H₂ molecules and N₂ molecules.", "Our list of phases has no other structure of this formula, so none was compared.", "In a crystal of molecules, the gap in r²SCAN+rVV10 was typically 35 to 45% narrower than by G₀W₀ in our tests."], "values": {"formation_energy_eV_per_atom": 0.169, "energy_above_hull_meV_per_atom": 314, "cohesive_energy_eV_per_atom": 5.59, "band_gap_eV": 3.39, "gap_is_direct": true, "least_direct_gap_eV": 3.39, "density_g_per_cm3": 1.4, "volume_Å3_per_atom": 10.83, "magnetic_order": "none", "dimensions_of_bonding": 0, "is_polar": false, "nearest_neighbours_Å": {"C–H": 1.08, "C–N": 1.16, "C–C": 1.38}, "neighbours": {"C1 and C2": "1 H at 1.08 Å and 2 C at 1.38 to 1.40 Å (C–C–C 119 to 120°)", "C3": "3 C (2 at 1.40 and 1 at 1.42 Å)", "C4": "1 N at 1.16 Å and 1 C at 1.42 Å (N–C–C 179°)", "H1 and H2": "1 C at 1.08 Å", "N": "1 C at 1.16 Å"}, "lowest_mixture_of_other_formulas": [{"formula": "C", "share_of_atoms": 0.536}, {"formula": "NH3", "space_group": "P2_13", "share_of_atoms": 0.286, "formation_energy_eV_per_atom": -0.365, "structure_is_from": "the Materials Project"}, {"formula": "C3H6N6", "space_group": "P2_1/c", "share_of_atoms": 0.179, "formation_energy_eV_per_atom": -0.23}], "energy_above_that_mixture_meV_per_atom": 314}, "measured": ["Measured at 293 K: a = 3.868 Å, b = 7.080 Å, c = 12.127 Å and β = 97.21° (Acta Chemica Scandinavica, 1996; COD 1557736). The relaxed volume is 7.9% smaller. In the measured cell, the relaxed fractional coordinates put every atom but H within 0.16 Å of its measured place, and every H within 0.31 Å. A measured place of H is often rough, above all where it was found with X-rays, which hardly see H and put it too near the atom that it is bonded to. One C atom's nearest N in the measured crystal lies at 1.13 Å, and in the relaxed one those two lie 1.16 Å apart. Either the calculation or the measurement may be at fault, since published coordinates are often much less sure than the cell.", "Measured: volume 11.77 Å³/atom (293 K, diffraction)."], "structure": {"cell": {"a": 3.744, "b": 7.087, "c": 11.609, "beta": 100.05}, "sites": [["C", "4e", -0.0115, 0.0382, 0.1176], ["C", "4e", 0.1394, 0.1329, 0.9298], ["C", "4e", 0.1276, 0.1705, 0.0475], ["C", "4e", 0.2667, 0.1559, 0.5982], ["H", "4e", -0.02, 0.0695, 0.2082], ["H", "4e", 0.2535, 0.2363, 0.878], ["N", "4e", 0.3838, 0.0165, 0.6409]], "relaxed_in": "r²SCAN+rVV10", "before_relaxation": {"source": "a measured one from the Crystallography Open Database", "space_group": "P2_1/c", "cell": {"a": 3.868, "b": 7.08, "c": 12.127, "beta": 97.21}, "sites": [["C", "4e", 0.0105, 0.0227, 0.1137], ["C", "4e", 0.1262, 0.1402, 0.9356], ["C", "4e", 0.1372, 0.1619, 0.0489], ["C", "4e", 0.282, 0.1683, 0.6016], ["H", "4e", 0.016, 0.045, 0.1922], ["H", "4e", 0.218, 0.232, 0.8908], ["N", "4e", 0.4008, 0.0367, 0.644]]}}, "notes_on_the_results": {"notes": ["DFT reaches this structure both by itself and after a learned potential has taken the relaxation's first steps. No distortion of lower symmetry was looked for, except any that an order of spins or orbitals brings, so the crystal may be unstable against one.", "Its volume ends 8% smaller than in the measured structure from which it began. The calculation leaves out thermal and zero-point expansion.", "The strongest bonds, judged by their lengths, form separate C₈H₄N₂ groups, and the shortest contact between those is H–N at 2.44 Å. Between atoms other than H it is C–C at 3.32 Å.", "No moments survive from a start with parallel spins.", "The band gap is direct, at Γ."]}, "run_times": {"relaxation_and_ground_state": ["The learned potential PET-MAD, first guess at the structure, which DFT may not use (28 atoms): 15 s on 4 vCPUs (Intel Xeon).", "r²SCAN+rVV10 single point, 2 runs (28 atoms, 36 k-points, spin-polarised): 7 s each on 16 vCPUs (Intel Xeon).", "r²SCAN+rVV10 relaxation, 5 runs (28 atoms): from 7 s (36 k-points, 2 steps) to 20 s (36 k-points, 12 steps) on 16 vCPUs, summing to 62 s.", "r²SCAN+rVV10 single point with band energies, 2 runs (28 atoms, 36 k-points): 5 s (bands at 98 k-points) and 7 s (bands at 5 k-points) on 16 vCPUs.", "Together these used 24 vCPU-minutes."]}}